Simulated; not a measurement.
{"formula": "TbPt2Sn", "space_group": "P6_3/mmc", "property": "orbital make-up of the electronic states", "method": {"name": "r²SCAN, with Löwdin's projections of the states", "program": "our DFT code", "known_error": "In our tests on 61 crystals, our DFT code and VASP agreed within 0.05 eV on a centre and 1 point on a share nine times in ten, but another choice of orbitals often changes a share by 10 to 60% of itself, and typically moves a centre by 0.1 eV, or by 0.3 for an early metal's d and 0.7 for a metal's p."}, "notes": ["Our DFT code projects the states on free atoms' orbitals, made orthogonal by Löwdin's method, and our own script averages over energy, so counts and shares are approximate.", "A shell's centre is the mean energy of the middle 80% of its filled states, over all its element's atoms, and its marks are the means around their 10% and 90% points. Its count includes its share of the bonds, so a formally empty shell has one too.", "Energies are from the Fermi level, and states are counted down to −12 eV, or −17 for Tb 5d, Sn 5s and Sn 5p. A shell may have gaps between its marks, so its centre is a mean and needn't be a level. Weight in a distant band can pull a mark far out, and the centre too.", "Densities of states are of both spins, and are converged to about 5%, except beside narrow peaks and in dips. Those at the Fermi level are averaged over about 0.1 eV, so beside a steep edge they take in its tail.", "The rest of the states lies in shells that aren't named, such as most elements' outer s, or in no orbital, as between the atoms. Most metals' empty p shells aren't projected on, so their neighbours' counts and shares take in part of that weight.", "The d shell of Tb is wide enough to take in part of the neighbours' states, so its weight in the filled states and at the Fermi level can be too high.", "These states are calculated without spin–orbit coupling, which would split Pt 5d and Sn 5p.", "The remaining notes are on the crystal's structure and ground state.", "Tb is calculated as trivalent, with its 4f electrons held in the core, so their moment and levels are left out. Its PAW file is pslibrary's, regenerated with an added f projector that was set by agreement with VASP.", "The ground state's values with spin–orbit coupling are our DFT code's without it, plus the changes that VASP finds in r²SCAN, since our DFT code can't add it with our PAW files that hold 4f electrons in the core."], "caution": "The crystal's structure or ground state is in some doubt; see the notes after the results.", "structure": {"cell": {"a": 4.529, "c": 9.1}, "sites": [["Tb", "2c", "1/3", "2/3", 0.25], ["Pt", "4f", "1/3", "2/3", 0.5885], ["Sn", "2a", 0, 0, 0]], "relaxed_in": "r²SCAN", "starting_structure": "a calculated one from the Materials Project"}, "values": {"filled_shells": {"Tb 5d": {"electrons_per_atom": 2.1, "centre_eV": -2.91, "lower_mark_eV": -6.6, "upper_mark_eV": -0.4}, "Pt 5d": {"electrons_per_atom": 9.0, "centre_eV": -3.39, "lower_mark_eV": -5.1, "upper_mark_eV": -1.8}, "Sn 5s": {"electrons_per_atom": 1.4, "centre_eV": -8.19, "lower_mark_eV": -9.7, "upper_mark_eV": -2.1}, "Sn 5p": {"electrons_per_atom": 2.8, "centre_eV": -3.64, "lower_mark_eV": -6.2, "upper_mark_eV": -0.4}}, "states_at_the_fermi_level_per_eV_per_atom": 0.45, "mean_states_per_eV_per_atom_in_ranges_from_the_fermi_level": {"−1.5 to 0 eV": 0.48, "−0.3 to 0 eV": 0.49, "0 to 0.3 eV": 0.36, "0 to 1.5 eV": 0.42}, "shares_at_the_fermi_level_percent": {"Sn 5p": 31, "Tb 5d": 28, "Pt 5d": 22, "Sn 5s": 2, "the rest": 17}, "states_at_the_fermi_level_per_eV_per_atom_of_its_element": {"Tb 5d": 0.5, "Pt 5d": 0.2, "Sn 5s": 0.034, "Sn 5p": 0.55}}, "ground_state": {"method": "r²SCAN", "program": "our DFT code", "energy_above_hull_meV_per_atom": 0, "magnetic_order_without_4f_moments": "none"}, "notes_on_the_results": {"notes": ["Within 1.5 eV of the Fermi level the density of states, per eV and atom and averaged over about 0.1 eV, is highest (0.74) at the lower end of that range. Within 1.5 eV of the Fermi level it is lowest (0.16) at +0.45 eV.", "The remaining notes are on the crystal's structure and ground state.", "Learned potentials relaxed some other structures of this formula and put them higher, and DFT didn't calculate them, so one may still be lower."]}, "run_times": {"this_property": ["Our DFT code, r²SCAN single point with density of states (8 atoms, 324 k-points, 2,312-point k-mesh for the density of states): 41 s on 4 vCPUs (AMD EPYC)."]}}